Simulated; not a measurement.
{"title": "Infrared bands before and after a step. First ligand exchange, on amorphous SiO₂ with 4.1 OH per nm²: Si(nPr)Cl₃ binds at O–H and loses Cl as HCl", "sort": "first ligand exchange", "process": "Steps of this sort occur in an inhibitor's adsorption for area-selective deposition. These molecules and this surface are one of many combinations that were calculated for comparison, and need not be a working process.", "equation": "O–H* + Si(nPr)Cl₃ → O–Si(nPr)Cl₂* + HCl", "notation": "A star marks what is bound to the surface. nPr is propyl.", "surface": "amorphous SiO₂ with 4.1 OH per nm²", "molecules": ["Si(nPr)Cl₃, trichloro(propyl)silane", "HCl, hydrogen chloride"], "series": [{"series": "on several surfaces: Si(nPr)Cl₃ binds at X–H and loses Cl as HCl", "what_changes": "the surface", "here": "amorphous SiO₂ with 4.1 OH per nm²"}, {"series": "on amorphous SiO₂ with 4.1 OH per nm²: Si(nPr)L₃ binds at O–H and loses L as HL", "what_changes": "the ligand L", "here": "Cl"}, {"series": "on amorphous SiO₂ with 4.1 OH per nm²: a precursor of Si binds at O–H and loses Cl as HCl", "what_changes": "the rest of the precursor", "here": "Si(nPr)Cl₃"}, {"series": "on amorphous SiO₂ with 4.1 OH per nm²: Si(nPr)Cl₃ binds at O–H and loses L as HL", "what_changes": "which ligand L reacts", "here": "Cl"}, {"series": "on amorphous SiO₂ with 4.1 OH per nm²: Si(nPr)Cl₃ loses one Cl after another, the first as it arrives from the gas", "what_changes": "the number of ligands already lost", "here": 0}], "method": {"structures": "The slab was cut from a glass that the learned potential PET-MAD-S 1.6 quenched from the melt, and that r²SCAN+rVV10 relaxed to zero stress. Its lower part is held, and the cut bonds there are capped with H or OH. That potential chose which silanols to condense, and annealed the top, and r²SCAN+rVV10 then chose among several forms. This is one patch of 1.5 nm² of one glass, whose sites differ from each other and from other patches'. It has strained small rings, and hollows about 5 Å deep. A learned potential (or in a few steps a rule) proposed the step's product, and r²SCAN+rVV10 in our DFT code relaxed it and the surface before the step. Lower forms may exist. The periodic cell is 12.05 by 12.04 Å at 91°, with about 10 Å of vacuum along z. For this record each method relaxed all but the 34 held atoms again, in that same cell, by our quasi-Newton optimiser on VASP's forces, to 0.015 eV/Å unless a doubt says otherwise.", "dft": "Plane-wave PAW DFT in VASP 6.6.1, with a cutoff of 520 eV, the Γ point alone, Gaussian smearing of 0.01 eV, a dipole correction, and no spin unless a note says so. A value is r²SCAN+rVV10's unless it names another method.", "vibrations": "Each method's force constants are from central differences of its forces, at ±0.03 Å, or ±0.015 Å for an H on C, N, O, F or another H. Only the atoms whose positions are listed move: the added and the reacting groups, some other groups whose bond to H the step stretches, shortens or turns, and some of the atoms that hold them. The others are held in place, and atoms that a translation of the slab relates share their constants.", "bands": "A band gathers nearby modes with one assignment, and gives their summed intensity and their mean wavenumber, weighted by the intensities of r²SCAN+rVV10's modes. Another method's modes, and those with every moving H replaced by D, are matched by overlap, and left out where that is poor. Modes under 300 cm⁻¹ aren't given, nor the slab's own, nor most that are dark because like groups move out of phase. A band's coupling is the kinetic energy that the held neighbours would have as free masses, as a share of its own. It's stated from 4%, where the band is less sure, and the band is left out from 8%, or from 30% for a ligand's own motion. Some that are given still lie among the slab's own phonons, and would mix with them.", "assignments": "Our code makes the assignments, by each bond's share of the potential energy and the bends' kinetic energies. Shares are rough for bends, and for bonds in a ring or a bridge, so a name with a share under half is unsure too. “On” lists a group's bonded neighbours, and a dash says nothing of a bond's order. Symmetric and antisymmetric compare a bridge's bonds to like atoms, and otherwise the like bonds of the atom that is named first. A skeletal bend changes the directions of the named atom's bonds to heavy atoms. Its share is scaled down above 1100 cm⁻¹, where such motion is mostly recoil. A group is called hydrogen-bonded if its H points towards a C, N, O or F within 2.2 Å, and weakly so within 2.6 Å. Those limits are 2.3 and 2.9 Å for a heavier chalcogen or halogen, and 1.8 and 2.05 Å for a hydride. A force constant is the Cartesian one between the bond's two atoms, along the bond, and not a valence one.", "intensities": "An intensity is the usual double-harmonic one, per mole of cells, for only the named directions of the field. The normal one is from the slope of the whole cell's dipole, so it includes the slab's screening, and is that for a field in the vacuum. That slope is found from the forces in fields of ±0.1 V/Å in PBEsol, and otherwise from the displacements. The in-plane one sums both directions, from PBEsol's Born charges by perturbation theory, with no dipole correction. These are rough on so few k-points, and what their sum misses zero by is taken off the slab's own heavy atoms. ", "anharmonicity": "“With anharmonicity” is an estimate for stretches of H, which takes each bond as a Morse oscillator whose exponent is from DFT's forces at ±0.06 Å, with one exponent for all of a carbon's H. It's rough for hydrogen-bonded groups."}, "known_errors": ["Against 27 measured bands of groups on oxides and nitrides, mostly as powders or films, r²SCAN+rVV10's wavenumbers (with anharmonicity for stretches of H, and otherwise harmonic) are a median 1.5% off, or 27 cm⁻¹, with 11 too high. 25 are within 6%, and the worst is 9% off. Of 24 differences of 20 cm⁻¹ or more between like bands, 19 have the right sign, and their median error is 60%. 2 more measured bands couldn't be matched with a calculated one. 1 hadn't finished, and couldn't turn the verdict. That missed our marks, which were a median of 2.5%, nine in ten within 6%, four signs in five, and differences to 50%.", "Intensities weren't checked on surfaces. In 21 measured bands of 8 small gases, r²SCAN+rVV10's are a median 18% off, and lie between 0.7 and 1.6 times the measured ones, which are themselves unsure by 10 to 20%.", "On 10 structures, letting one more shell of atoms move moved the bands above 1200 cm⁻¹ by a median of under 0.1% (at most 0.9%), and moved or split the lower ones by a median 0.7% (at most 7.4%). The former's intensities of over 10 km/mol changed by a median of under 1% (at most 87%).", "On 10 structures, a cutoff of 800 eV with finer grids (or on a metal a finer k-mesh and semicore shells) moved the bands above 1200 cm⁻¹ by a median 0.4% (at most 0.9%), and moved or split the lower ones by a median 0.2% (at most 2.1%). The former's intensities of over 10 km/mol changed by a median 3% (at most 25%).", "Wavenumbers are unscaled, and are for this one structure at rest, with its periodic images moving in phase. Overtones, Fermi resonances, line widths, temperature, other conformers and sites, and coupling to groups that are held are all left out."], "before_the_step": {"moving_atoms": "Si₂H₂O₂", "modes_given": "6 of 18", "bands": [{"assignment": "O–H stretch of OH on Si", "at": "O92 O100", "modes": 2, "harmonic_per_cm": {"r²SCAN+rVV10": 3842, "rev-vdW-DF2": 3716, "PBEsol": 3742}, "range_per_cm": [3831, 3861], "by_field_per_cm": {"normal": 3859, "in_plane": 3835}, "with_anharmonicity_per_cm": 3657, "harmonic_with_D_per_cm": 2798, "bond_Å": {"r²SCAN+rVV10": 0.959, "rev-vdW-DF2": 0.97, "PBEsol": 0.97}, "force_constant_eV_per_Å2": 50.8}, {"assignment": "Si–O stretch of OH on Si", "at": "O92", "mixed_with": "motion of the slab's own bonds (16%)", "modes": 1, "harmonic_per_cm": {"r²SCAN+rVV10": 964, "rev-vdW-DF2": 933, "PBEsol": 944}, "harmonic_with_D_per_cm": 944, "bond_Å": {"r²SCAN+rVV10": 1.62, "rev-vdW-DF2": 1.634, "PBEsol": 1.629}, "force_constant_eV_per_Å2": 28.6}, {"assignment": "Si–O stretch of OH on Si", "at": "O100", "share_percent": 76, "mixed_with": "motion of the slab's own bonds (19%)", "coupling_percent": 5, "modes": 1, "harmonic_per_cm": {"r²SCAN+rVV10": 924, "rev-vdW-DF2": 897, "PBEsol": 899}, "harmonic_with_D_per_cm": 907, "bond_Å": {"r²SCAN+rVV10": 1.633, "rev-vdW-DF2": 1.649, "PBEsol": 1.646}, "force_constant_eV_per_Å2": 25.9}, {"assignment": "bend of OH on Si", "at": "O100", "share_percent": 66, "mixed_with": "motion of the slab's own bonds (19%)", "coupling_percent": 5, "modes": 1, "harmonic_per_cm": {"r²SCAN+rVV10": 868, "rev-vdW-DF2": 852, "PBEsol": 852}, "normal_intensity_km_per_mol": {"r²SCAN+rVV10": 79, "rev-vdW-DF2": 87, "PBEsol": 76}, "in_plane_intensity_km_per_mol": {"PBEsol": 280}}, {"assignment": "bend of OH on Si", "at": "O92", "share_percent": 70, "mixed_with": "motion of the slab's own bonds (18%)", "coupling_percent": 5, "modes": 1, "harmonic_per_cm": {"r²SCAN+rVV10": 830, "rev-vdW-DF2": 817, "PBEsol": 812}, "normal_intensity_km_per_mol": {"r²SCAN+rVV10": 20, "rev-vdW-DF2": 20, "PBEsol": 21}}], "positions_Å": "Si71 10.31 0.70 13.22; Si79 11.20 6.60 13.58; O92 11.28 0.95 14.50; H93 11.18 0.40 15.27; O100 11.11 5.31 14.58; H101 11.84 4.69 14.65"}, "after_the_step": {"moving_atoms": "Si₃C₃H₈O₂Cl₂", "modes_given": "28 of 54", "bands": [{"assignment": "O–H stretch of weakly hydrogen-bonded OH on Si", "at": "O100", "modes": 1, "harmonic_per_cm": {"r²SCAN+rVV10": 3671, "rev-vdW-DF2": 3512, "PBEsol": 3435}, "with_anharmonicity_per_cm": 3460, "harmonic_with_D_per_cm": 2675, "bond_Å": {"r²SCAN+rVV10": 0.968, "rev-vdW-DF2": 0.98, "PBEsol": 0.985}, "force_constant_eV_per_Å2": 46.3, "hydrogen_bond": "2.33 Å from H to Cl"}, {"assignment": "antisymmetric C–H stretch of CH₃ on C", "at": "C103", "modes": 2, "harmonic_per_cm": {"r²SCAN+rVV10": 3098, "rev-vdW-DF2": 3011, "PBEsol": 3028}, "range_per_cm": [3095, 3103], "with_anharmonicity_per_cm": 2969, "harmonic_with_D_per_cm": 2295, "normal_intensity_km_per_mol": {"r²SCAN+rVV10": 18, "rev-vdW-DF2": 18, "PBEsol": 17}, "in_plane_intensity_km_per_mol": {"PBEsol": 28}, "bond_Å": {"r²SCAN+rVV10": 1.093, "rev-vdW-DF2": 1.102, "PBEsol": 1.103}, "force_constant_eV_per_Å2": 29.9}, {"assignment": "antisymmetric C–H stretch of CH₂ on C and Si", "at": "C105", "share_percent": 73, "mixed_with": "antisymmetric C–H stretch of CH₂ on two C (24%)", "modes": 1, "harmonic_per_cm": {"r²SCAN+rVV10": 3058, "rev-vdW-DF2": 2975, "PBEsol": 2995}, "with_anharmonicity_per_cm": 2929, "harmonic_with_D_per_cm": 2263, "normal_intensity_km_per_mol": {"r²SCAN+rVV10": 6.9, "rev-vdW-DF2": 5.3, "PBEsol": 2.0}, "in_plane_intensity_km_per_mol": {"PBEsol": 1.6}, "bond_Å": {"r²SCAN+rVV10": 1.097, "rev-vdW-DF2": 1.106, "PBEsol": 1.108}, "force_constant_eV_per_Å2": 29.1}, {"assignment": "antisymmetric C–H stretch of CH₂ on two C", "at": "C104", "share_percent": 69, "mixed_with": "antisymmetric C–H stretch of CH₂ on C and Si (27%)", "modes": 1, "harmonic_per_cm": {"r²SCAN+rVV10": 3035, "rev-vdW-DF2": 2952, "PBEsol": 2973}, "with_anharmonicity_per_cm": 2904, "harmonic_with_D_per_cm": 2249, "normal_intensity_km_per_mol": {"r²SCAN+rVV10": 3.8, "rev-vdW-DF2": 3.7, "PBEsol": 0.8}, "in_plane_intensity_km_per_mol": {"PBEsol": 0.5}, "bond_Å": {"r²SCAN+rVV10": 1.096, "rev-vdW-DF2": 1.105, "PBEsol": 1.106}, "force_constant_eV_per_Å2": 28.9}, {"assignment": "symmetric C–H stretch of CH₃ on C", "at": "C103", "modes": 1, "harmonic_per_cm": {"r²SCAN+rVV10": 3020, "rev-vdW-DF2": 2941, "PBEsol": 2946}, "with_anharmonicity_per_cm": 2891, "harmonic_with_D_per_cm": 2169, "normal_intensity_km_per_mol": {"r²SCAN+rVV10": 5.0, "rev-vdW-DF2": 3.9, "PBEsol": 3.7}, "in_plane_intensity_km_per_mol": {"PBEsol": 14}, "bond_Å": {"r²SCAN+rVV10": 1.093, "rev-vdW-DF2": 1.102, "PBEsol": 1.103}, "force_constant_eV_per_Å2": 29.8}, {"assignment": "symmetric C–H stretch of CH₂ on two C", "at": "C104", "share_percent": 62, "mixed_with": "symmetric C–H stretch of CH₂ on C and Si (35%)", "modes": 1, "harmonic_per_cm": {"r²SCAN+rVV10": 3010, "rev-vdW-DF2": 2933, "PBEsol": 2951}, "with_anharmonicity_per_cm": 2879, "harmonic_with_D_per_cm": 2189, "normal_intensity_km_per_mol": {"r²SCAN+rVV10": 0.4, "rev-vdW-DF2": 1.0, "PBEsol": 0.5}, "in_plane_intensity_km_per_mol": {"PBEsol": 24}, "bond_Å": {"r²SCAN+rVV10": 1.096, "rev-vdW-DF2": 1.105, "PBEsol": 1.106}, "force_constant_eV_per_Å2": 28.8}, {"assignment": "symmetric C–H stretch of CH₂ on C and Si", "at": "C105", "share_percent": 64, "mixed_with": "symmetric C–H stretch of CH₂ on two C (36%)", "modes": 1, "harmonic_per_cm": {"r²SCAN+rVV10": 2999, "rev-vdW-DF2": 2921, "PBEsol": 2935}, "with_anharmonicity_per_cm": 2870, "harmonic_with_D_per_cm": 2182, "normal_intensity_km_per_mol": {"r²SCAN+rVV10": 0.6, "rev-vdW-DF2": 0.2, "PBEsol": 0.3}, "in_plane_intensity_km_per_mol": {"PBEsol": 2.9}, "bond_Å": {"r²SCAN+rVV10": 1.098, "rev-vdW-DF2": 1.107, "PBEsol": 1.108}, "force_constant_eV_per_Å2": 28.9}, {"assignment": "antisymmetric deformation of CH₃ on C", "at": "C103", "modes": 2, "harmonic_per_cm": {"r²SCAN+rVV10": 1491, "rev-vdW-DF2": 1447, "PBEsol": 1425}, "range_per_cm": [1488, 1495], "harmonic_with_D_per_cm": 1085, "normal_intensity_km_per_mol": {"r²SCAN+rVV10": 6.3, "rev-vdW-DF2": 5.7, "PBEsol": 6.7}, "in_plane_intensity_km_per_mol": {"PBEsol": 12}}, {"assignment": "scissor of CH₂ on two C", "at": "C104", "share_percent": 72, "mixed_with": "antisymmetric deformation of CH₃ on C (25%)", "modes": 1, "harmonic_per_cm": {"r²SCAN+rVV10": 1477, "rev-vdW-DF2": 1435, "PBEsol": 1415}, "normal_intensity_km_per_mol": {"r²SCAN+rVV10": 0.1, "rev-vdW-DF2": 0.3, "PBEsol": 0.3}, "in_plane_intensity_km_per_mol": {"PBEsol": 2.0}}, {"assignment": "scissor of CH₂ on C and Si", "at": "C105", "modes": 1, "harmonic_per_cm": {"r²SCAN+rVV10": 1419, "rev-vdW-DF2": 1382, "PBEsol": 1359}, "harmonic_with_D_per_cm": 1051, "normal_intensity_km_per_mol": {"r²SCAN+rVV10": 0.0, "rev-vdW-DF2": 0.0, "PBEsol": 0.1}, "in_plane_intensity_km_per_mol": {"PBEsol": 7.9}}, {"assignment": "umbrella of CH₃ on C", "at": "C103", "modes": 1, "harmonic_per_cm": {"r²SCAN+rVV10": 1396, "rev-vdW-DF2": 1362, "PBEsol": 1340}, "normal_intensity_km_per_mol": {"r²SCAN+rVV10": 0.5, "rev-vdW-DF2": 0.5, "PBEsol": 0.5}, "in_plane_intensity_km_per_mol": {"PBEsol": 2.4}}, {"assignment": "wag of CH₂ on two C", "at": "C104", "share_percent": 68, "modes": 1, "harmonic_per_cm": {"r²SCAN+rVV10": 1357, "rev-vdW-DF2": 1321, "PBEsol": 1303}, "normal_intensity_km_per_mol": {"r²SCAN+rVV10": 0.9, "rev-vdW-DF2": 0.8, "PBEsol": 1.2}, "in_plane_intensity_km_per_mol": {"PBEsol": 4.1}}, {"assignment": "twist of CH₂ on two C", "at": "C104", "share_percent": 70, "modes": 1, "harmonic_per_cm": {"r²SCAN+rVV10": 1328, "rev-vdW-DF2": 1285, "PBEsol": 1272}, "harmonic_with_D_per_cm": 973, "normal_intensity_km_per_mol": {"r²SCAN+rVV10": 0.1, "rev-vdW-DF2": 0.1, "PBEsol": 0.0}, "in_plane_intensity_km_per_mol": {"PBEsol": 0.1}}, {"assignment": "twist of CH₂ on C and Si", "at": "C105", "share_percent": 37, "mixed_with": "rock of CH₃ on C (36%)", "modes": 1, "harmonic_per_cm": {"r²SCAN+rVV10": 1229, "rev-vdW-DF2": 1193, "PBEsol": 1179}, "harmonic_with_D_per_cm": 1001, "normal_intensity_km_per_mol": {"r²SCAN+rVV10": 0.0, "rev-vdW-DF2": 0.0, "PBEsol": 0.6}, "in_plane_intensity_km_per_mol": {"PBEsol": 2.7}}, {"assignment": "wag of CH₂ on C and Si", "at": "C105", "share_percent": 68, "modes": 1, "harmonic_per_cm": {"r²SCAN+rVV10": 1223, "rev-vdW-DF2": 1190, "PBEsol": 1175}, "normal_intensity_km_per_mol": {"r²SCAN+rVV10": 12, "rev-vdW-DF2": 8.8, "PBEsol": 25}, "in_plane_intensity_km_per_mol": {"PBEsol": 22}}, {"assignment": "antisymmetric Si–O stretch of O on two Si", "at": "O92", "modes": 1, "harmonic_per_cm": {"r²SCAN+rVV10": 1149, "rev-vdW-DF2": 1107, "PBEsol": 1119}, "harmonic_with_D_per_cm": 1153, "bond_Å": {"r²SCAN+rVV10": 1.611, "rev-vdW-DF2": 1.625, "PBEsol": 1.622}, "force_constant_eV_per_Å2": 27.0}, {"assignment": "rock of CH₃ on C", "at": "C103", "share_percent": 37, "mixed_with": "C–C stretch of CH₂ on C and Si (32%); wag of CH₂ on C and Si (20%)", "modes": 1, "harmonic_per_cm": {"r²SCAN+rVV10": 1077, "rev-vdW-DF2": 1051, "PBEsol": 1056}}, {"assignment": "C–C stretch of CH₃ on C", "at": "C103", "share_percent": 67, "mixed_with": "C–C stretch of CH₂ on C and Si (19%)", "modes": 1, "harmonic_per_cm": {"r²SCAN+rVV10": 1044, "rev-vdW-DF2": 1021, "PBEsol": 1033}, "normal_intensity_km_per_mol": {"r²SCAN+rVV10": 0.0, "rev-vdW-DF2": 0.0, "PBEsol": 0.3}, "bond_Å": {"r²SCAN+rVV10": 1.523, "rev-vdW-DF2": 1.528, "PBEsol": 1.522}, "force_constant_eV_per_Å2": 18.4}, {"assignment": "twist of CH₂ on C and Si", "at": "C105", "share_percent": 50, "mixed_with": "rock of CH₃ on C (28%)", "modes": 1, "harmonic_per_cm": {"r²SCAN+rVV10": 1012, "rev-vdW-DF2": 986, "PBEsol": 974}}, {"assignment": "Si–O stretch of OH on Si", "at": "O100", "share_percent": 45, "mixed_with": "bend of OH on Si (33%); motion of the slab's own bonds (22%)", "modes": 1, "harmonic_per_cm": {"r²SCAN+rVV10": 960, "rev-vdW-DF2": 943, "PBEsol": 951}, "normal_intensity_km_per_mol": {"r²SCAN+rVV10": 0.0, "rev-vdW-DF2": 2.4, "PBEsol": 1.2}, "bond_Å": {"r²SCAN+rVV10": 1.627, "rev-vdW-DF2": 1.641, "PBEsol": 1.637}, "force_constant_eV_per_Å2": 26.4}, {"assignment": "C–C stretch of CH₂ on C and Si", "at": "C105", "share_percent": 26, "mixed_with": "C–C stretch of CH₃ on C (16%)", "modes": 1, "harmonic_per_cm": {"r²SCAN+rVV10": 908, "rev-vdW-DF2": 885, "PBEsol": 891}, "bond_Å": {"r²SCAN+rVV10": 1.535, "rev-vdW-DF2": 1.539, "PBEsol": 1.531}, "force_constant_eV_per_Å2": 16.3}, {"assignment": "Si–O stretch of OH on Si", "at": "O100", "share_percent": 35, "mixed_with": "bend of OH on Si (26%)", "modes": 1, "harmonic_per_cm": {"r²SCAN+rVV10": 905, "rev-vdW-DF2": 883, "PBEsol": 899}, "bond_Å": {"r²SCAN+rVV10": 1.627, "rev-vdW-DF2": 1.641, "PBEsol": 1.637}, "force_constant_eV_per_Å2": 26.4}, {"assignment": "rock of CH₂ on C and Si", "at": "C105", "share_percent": 28, "mixed_with": "rock of CH₃ on C (21%)", "modes": 1, "harmonic_per_cm": {"r²SCAN+rVV10": 813, "rev-vdW-DF2": 794, "PBEsol": 784}, "normal_intensity_km_per_mol": {"r²SCAN+rVV10": 0.1, "rev-vdW-DF2": 0.3, "PBEsol": 0.0}}, {"assignment": "Si–C stretch of CH₂ on C and Si", "at": "C105", "share_percent": 40, "mixed_with": "skeletal bend at Si on C, two Cl and O (18%); symmetric Si–O stretch of O on two Si (17%)", "modes": 1, "harmonic_per_cm": {"r²SCAN+rVV10": 786, "rev-vdW-DF2": 764, "PBEsol": 760}, "bond_Å": {"r²SCAN+rVV10": 1.839, "rev-vdW-DF2": 1.851, "PBEsol": 1.844}, "force_constant_eV_per_Å2": 15.9}, {"assignment": "antisymmetric Si–Cl stretch of Cl on Si", "at": "Cl113 Cl115", "modes": 1, "harmonic_per_cm": {"r²SCAN+rVV10": 563, "rev-vdW-DF2": 543, "PBEsol": 554}, "harmonic_with_D_per_cm": 561, "bond_Å": {"r²SCAN+rVV10": 2.055, "rev-vdW-DF2": 2.071, "PBEsol": 2.062}, "force_constant_eV_per_Å2": 13.7}, {"assignment": "symmetric Si–Cl stretch of Cl on Si", "at": "Cl113 Cl115", "share_percent": 56, "mixed_with": "skeletal bend at Si on C, two Cl and O (25%)", "coupling_percent": 8, "modes": 1, "harmonic_per_cm": {"r²SCAN+rVV10": 504, "rev-vdW-DF2": 485, "PBEsol": 487}, "harmonic_with_D_per_cm": 484, "bond_Å": {"r²SCAN+rVV10": 2.053, "rev-vdW-DF2": 2.069, "PBEsol": 2.06}, "force_constant_eV_per_Å2": 13.8}], "strongest_left_out_for_their_coupling": ["symmetric Si–O stretch of O on two Si", "rock of CH₂ on C and Si", "skeletal bend at Si on C, two Cl and O", "torsion of OH on Si"], "positions_Å": "Si71 10.30 0.68 13.20; Si79 11.20 6.61 13.60; O92 11.26 0.79 14.49; O100 11.11 5.34 14.62; H101 11.82 4.69 14.66; Si102 12.39 1.48 15.41; C103 14.05 -1.99 17.08; C104 13.00 -1.02 16.57; C105 13.62 0.26 16.00; H106 14.62 -1.55 17.91; H107 14.75 -2.26 16.29; H108 13.59 -2.91 17.45; H109 12.40 -1.51 15.79; H110 12.30 -0.77 17.37; H111 14.28 0.01 15.15; H112 14.27 0.74 16.74; Cl113 13.33 2.95 14.29; Cl115 11.44 2.45 16.94"}, "difference_spectrum": {"about": "r²SCAN+rVV10's harmonic spectrum of the moving groups alone, after the step less before, for a field along the normal, with Gaussian lines 20 cm⁻¹ wide at half height. These are its largest peaks above 1110 cm⁻¹ that come from the bands given, each as the km/mol of one line of the same height. A band that only shifts makes a loss beside a gain, though one of the two can be too low or too weak to be listed. Gases aren't included. Nor are any groups that were held, whose intensities can change by as much or more, as an adsorbate screens or turns them.", "peaks": [{"per_cm": 3861, "mostly": "O–H stretch of OH on Si"}, {"per_cm": 3832, "mostly": "O–H stretch of OH on Si"}, {"per_cm": 3671, "mostly": "O–H stretch of weakly hydrogen-bonded OH on Si"}, {"per_cm": 3099, "gain": 17, "mostly": "antisymmetric C–H stretch of CH₃ on C"}, {"per_cm": 3058, "gain": 6.9, "mostly": "antisymmetric C–H stretch of CH₂ on C and Si"}, {"per_cm": 3023, "gain": 6.3, "mostly": "symmetric C–H stretch of CH₃ on C"}, {"per_cm": 1488, "gain": 6.3, "mostly": "antisymmetric deformation of CH₃ on C"}, {"per_cm": 1223, "gain": 12, "mostly": "wag of CH₂ on C and Si"}, {"per_cm": 1149, "mostly": "antisymmetric Si–O stretch of O on two Si"}], "held_groups": "By PBEsol's forces in fields of ±0.1 V/Å, and with each bond as a local mode, the held bonds' stretches' summed normal intensity goes from 33 to 32 km/mol for 4 O–H."}, "run_times": ["r²SCAN+rVV10 relaxation in VASP, after a rough warm-up in PBEsol, 2 runs (101 to 113 atoms): 1,930 to 2,181 s each on 32 vCPUs (AMD EPYC).", "r²SCAN+rVV10 force constants and dipole derivatives by finite differences in VASP, after a rough warm-up in PBEsol, 10 runs (101 to 113 atoms): 1,044 to 6,038 s each on 32 vCPUs (AMD EPYC, Intel Xeon).", "rev-vdW-DF2 relaxation in VASP, after a rough warm-up in PBEsol, 2 runs (101 to 113 atoms): 1,492 to 1,660 s each on 16 vCPUs (AMD EPYC, Intel Xeon).", "rev-vdW-DF2 force constants and dipole derivatives by finite differences in VASP, after a rough warm-up in PBEsol, 7 runs (101 to 113 atoms): 645 to 6,448 s each on 16 vCPUs (AMD EPYC, Intel Xeon).", "PBEsol relaxation in VASP, after a rough warm-up in PBEsol, 2 runs (101 to 113 atoms): 990 to 1,157 s each on 16 vCPUs (AMD EPYC, Intel Xeon).", "PBEsol force constants and dipole derivatives by finite differences in VASP, after a rough warm-up in PBEsol, 7 runs (101 to 113 atoms): 481 to 2,392 s each on 16 vCPUs (AMD EPYC, Intel Xeon).", "PBEsol Born charges by perturbation theory in VASP, after a rough warm-up in PBEsol, 2 runs (101 to 113 atoms): 1,955 to 2,007 s each on 16 vCPUs (AMD EPYC).", "PBEsol forces in two fields along the normal in VASP, after a rough warm-up in PBEsol, 2 runs (101 to 113 atoms): 241 to 307 s each on 16 vCPUs (AMD EPYC, Intel Xeon)."]}